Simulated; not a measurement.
{"formula": "Ti2ON2", "space_group": "P1", "property": "band gap", "method": {"name": "HSE06, without phonons or spin–orbit coupling, but for the values that name the coupling", "program": "dft", "known_error": "In our tests on 25 oxides of early transition metals to which it gave 2 to 4 eV, HSE06 missed the measured gap, mostly an edge of absorption, by 0.4 eV on average, and was usually too wide."}, "values": {"band_gap_eV": 2.1, "gap_type": "direct", "valence_top_at": "Γ", "conduction_bottom_at": "Γ", "least_direct_gap_eV": 2.1, "band_gap_with_spin_orbit_eV": 2.1}, "structure": {"cell": {"a": 8.136, "b": 8.163, "c": 8.177, "alpha": 109.53, "beta": 109.42, "gamma": 109.27}, "sites": [["Ti", "1a", 0, 0, 0], ["Ti", "1a", 0.007, 0.4925, 0.5024], ["Ti", "1a", 0.0463, 0.6968, 0.242], ["Ti", "1a", 0.2189, 0.1702, 0.4542], ["Ti", "1a", 0.2597, 0.466, 0.221], ["Ti", "1a", 0.2698, 0.9573, 0.7089], ["Ti", "1a", 0.3009, 0.7449, 0.9567], ["Ti", "1a", 0.4666, 0.2081, 0.17], ["Ti", "1a", 0.4909, 0.9091, 0.4094], ["Ti", "1a", 0.5158, 0.423, 0.9139], ["Ti", "1a", 0.546, 0.708, 0.7505], ["Ti", "1a", 0.7171, 0.6672, 0.4666], ["Ti", "1a", 0.7436, 0.9575, 0.1993], ["Ti", "1a", 0.7565, 0.4658, 0.7055], ["Ti", "1a", 0.7944, 0.2534, 0.963], ["Ti", "1a", 0.9708, 0.2167, 0.6641], ["O", "1a", 0.0277, 0.2174, 0.9294], ["O", "1a", 0.2052, 0.9497, 0.9302], ["O", "1a", 0.21, 0.1893, 0.7183], ["O", "1a", 0.4886, 0.4653, 0.1659], ["O", "1a", 0.7127, 0.1809, 0.669], ["O", "1a", 0.7646, 0.9161, 0.4425], ["O", "1a", 0.9794, 0.735, 0.4732], ["O", "1a", 0.9811, 0.906, 0.1947], ["N", "1a", 0.0197, 0.4465, 0.2456], ["N", "1a", 0.0319, 0.4908, 0.7577], ["N", "1a", 0.2434, 0.6803, 0.1578], ["N", "1a", 0.2626, 0.2266, 0.2521], ["N", "1a", 0.2941, 0.7255, 0.6981], ["N", "1a", 0.3057, 0.9678, 0.4843], ["N", "1a", 0.481, 0.6894, 0.4786], ["N", "1a", 0.48, 0.415, 0.6592], ["N", "1a", 0.5209, 0.6822, 0.9855], ["N", "1a", 0.5281, 0.1813, 0.9391], ["N", "1a", 0.5294, 0.0067, 0.2157], ["N", "1a", 0.7147, 0.4118, 0.433], ["N", "1a", 0.7501, 0.9978, 0.9768], ["N", "1a", 0.7953, 0.5084, 0.9831], ["N", "1a", 0.8106, 0.7343, 0.7482], ["N", "1a", 0.9922, 0.2293, 0.4345]], "relaxed_in": "r²SCAN", "starting_structure": "a calculated one from the Materials Project"}, "ground_state": {"method": "r²SCAN", "program": "dft", "energy_above_hull_meV_per_atom": 59, "band_gap_eV": 1.34, "magnetic_order": "none"}, "notes_on_the_results": {"notes": ["Spin–orbit coupling doesn't change the gap in r²SCAN on this structure, and so is taken not to change HSE06's."]}, "run_times": {"this_property": ["HSE06 single point with band energies (40 atoms, 48 k-points, bands at 4 k-points): 1.7 min on 32 vCPUs (AMD EPYC).", "r²SCAN+SOC single point with band energies (40 atoms, 3×3×3 k-mesh, with a search for the band edges over many further k-points): 3.6 min on 16 vCPUs (AMD EPYC).", "Together these used 1.9 vCPU-hours.", "Of these, the runs added for a study of the band edges with spin–orbit coupling (methods run: r²SCAN+SOC) used 58 vCPU-minutes.", "A calculation may also rest on runs that weren't added for it."]}}